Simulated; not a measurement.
{"formula": "MgFe3(PO4)3", "space_group": "P1", "property": "altermagnetism and spin splitting", "method": {"name": "r²SCAN+U (U = 2.5 eV on Fe)", "program": "dft", "known_error": "Its classing of a given order agreed with a second analysis for all 137 antiferromagnets in our tests, so it is as sure as the calculated order and structure."}, "notes": ["These values belong to the calculated collinear order, which may well not be the real one, and another order would have others.", "The remaining notes are on the crystal's structure and ground state.", "In our tests on oxides, the gap in r²SCAN with a U missed measured ones by 0.5 eV on average, and was about as often too wide as too narrow.", "r²SCAN+U can choose the wrong magnetic order, or give one to a crystal that really has none."], "caution": "The crystal's structure or ground state is in some doubt; see the notes after the results.", "structure": {"cell": {"a": 5.348, "b": 5.312, "c": 10.652, "alpha": 88.58, "beta": 86.56, "gamma": 59.49}, "sites": [["Mg", "1a", -0.028, -0.0059, 0.0699], ["Fe", "1a", -0.0058, 0.5391, 0.3363], ["Fe", "1a", 0.5027, -0.0348, 0.6663], ["Fe", "1a", 0.5063, 0.5059, -0.0793], ["P", "1a", 0.4729, 0.0077, 0.1519], ["P", "1a", 0.4637, 0.5193, 0.5031], ["P", "1a", 1.0212, 0.4855, 0.8663], ["O", "1a", 0.0634, 0.7188, 0.9301], ["O", "1a", 0.3179, 0.2852, 0.8009], ["O", "1a", 0.2123, 0.1818, 0.2456], ["O", "1a", 0.2603, 0.6302, 0.3906], ["O", "1a", 0.3994, 0.8049, 0.085], ["O", "1a", 0.3275, 0.738, 0.6108], ["O", "1a", 0.5293, 0.2124, 0.5349], ["O", "1a", 0.5331, 0.2051, 0.0648], ["O", "1a", 0.7537, 0.6272, 0.7859], ["O", "1a", 0.7748, 0.8312, 0.2137], ["O", "1a", 0.7505, 0.5095, 0.4561], ["O", "1a", 0.9362, 0.3226, 0.9661]], "relaxed_in": "r²SCAN+U (U = 2.5 eV on Fe)", "starting_structure": "a calculated one from the Materials Project"}, "values": {"is_altermagnet": false, "largest_spin_moment_within_a_sphere_μB": 3.81}, "ground_state": {"method": "r²SCAN+U", "program": "dft", "energy_above_hull_meV_per_atom": 89, "magnetic_order": "antiferromagnetic"}, "notes_on_the_results": {"notes": ["In the calculated order, spins are opposed in all of the Fe2–Fe3 pairs at 3.60 Å and in all at 4.01 Å. An element's sites are numbered as they come in the structure. The real crystal's pattern can be another.", "It isn't an altermagnet, since a translation takes one spin's atoms to the other's, which makes the two spins' bands the same at every k-point. None of the orders that were searched is one.", "The remaining notes are on the crystal's structure and ground state.", "The crystal's relaxation moved far from the starting structure."]}}